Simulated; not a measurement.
{"formula": "K2Hg(CN)4", "space_group": "Fd-3m", "property": "relaxed structure and ground state", "method": {"name": "r²SCAN+D3", "program": "dft", "in_general": "The crystal is relaxed with density functional theory in a plane-wave PAW code, using r²SCAN+D3, with spin. That is r²SCAN, a meta-GGA functional, with the D3(BJ) correction for dispersion forces. DFT starts from a learned potential's guess (PET-MAD or PET-OMat) where that lies near the starting structure, and from the starting structure too where the guess goes far. A few collinear magnetic orders are tried wherever a moment survives, and the relaxation keeps the starting symmetry unless such an order lowers it. All this is at 0 K, for perfectly ordered crystals, without zero-point energy, spin–orbit coupling or a Hubbard U. D3 adds an attraction between pairs of atoms, whose strength goes by their elements and their numbers of neighbours. It is used with Becke–Johnson damping and without its three-body term. D4 has one, but its pair terms differ too, since they depend on charges and have other fitted numbers. In the binding between layers, chains or molecules, that difference outweighed the triples in about half of 38 crystals that we compared. For some elements the pairs' strength can change abruptly with the number of neighbours, which put steps of up to 75 meV per atom in the energies of their measured crystals as we scaled the cells. Such steps turned up with Cr, Mn, Fe, Co, Ni, Ge, Mo, Tc, Ru, Pd, In, Sn, W, Re, Tl and Pb, though seldom with some of them."}, "structure": {"origin_choice": 2, "cell": {"a": 12.742}, "sites": [["K", "16c", 0, 0, 0], ["Hg", "8b", 0.375, 0.375, 0.375], ["C", "32e", 0.2761, 0.2761, 0.2761], ["N", "32e", 0.2235, 0.2235, 0.2235]], "relaxed_in": "r²SCAN+D3", "starting_structure": "a calculated one from the Materials Project", "before_relaxation": {"space_group": "Fd-3m", "origin_choice": 2, "cell": {"a": 13.026}, "sites": [["K", "16c", 0, 0, 0], ["Hg", "8b", 0.375, 0.375, 0.375], ["C", "32e", 0.2771, 0.2771, 0.2771], ["N", "32e", 0.2251, 0.2251, 0.2251]]}}, "values": {"volume_Å3_per_atom": 23.51, "density_g_per_cm3": 2.46, "formation_energy_eV_per_atom": -0.008, "band_gap_eV": 6.32, "least_direct_gap_eV": 6.4, "magnetic_order": "none"}, "notes_on_the_results": {"notes": ["Relaxed K₂Hg(CN)₄: space group Fd-3m, 22 atoms in the primitive cell, 23.51 Å³ per atom, 2.46 g/cm³", "Neighbours: K has 6 N at 2.89 Å [KN₆ octahedron, angles 76 to 104°]. Hg has 4 C at 2.18 Å [HgC₄ tetrahedron]. C has 1 N at 1.16 Å and 1 Hg at 2.18 Å (N–C–Hg 180°). N has 1 C at 1.16 Å and 3 K at 2.89 Å.", "Formation energy: −0.008 eV per atom, from bcc K (space group Im-3m), solid Hg (space group R-3m), graphite (space group P6_3/mmc) and N₂ molecules.", "Magnetism: no moments survive from a start with parallel spins.", "Band gap (r²SCAN+D3): 6.32 eV, indirect, from X to Γ. The least direct gap is 6.40 eV, at X."]}, "run_times": {"this_calculation": ["The learned potential PET-MAD, first guess at the structure, which DFT may not use (22 atoms): 12 s on 4 vCPUs (Intel Xeon).", "r²SCAN+D3 single point, 2 runs (22 atoms): 9 s (4×4×4 k-mesh) and 12 s (16 k-points, spin-polarised) on 4 vCPUs (AMD EPYC).", "r²SCAN+D3 relaxation (22 atoms, 16 k-points, 5 steps): 13 s on 4 vCPUs (AMD EPYC).", "r²SCAN+D3 single point with band energies (22 atoms, 16 k-points, bands at 22 k-points): 7 s on 16 vCPUs (AMD EPYC).", "r²SCAN+D3 single point with band energies, 2 runs (22 atoms, 16 k-points): 8 s (bands at 13 k-points) and 10 s (bands at 18 k-points) on 4 vCPUs (AMD EPYC).", "s-dftd3, D3 dispersion energies at several volumes (22 atoms): 1 s on 4 vCPUs (Intel Xeon).", "Together these used 6.2 vCPU-minutes."]}}